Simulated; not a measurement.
{"formula": "NdBi2O4Br", "space_group": "P4/mmm", "property": "point defect", "of": {"defect": "interstitial H"}, "method": {"name": "r²SCAN supercell at one k-point, searched from several starting structures in PBEsol, corrected for its size, and set against HSE06's band edges", "program": "VASP 6.6.1, with our DFT code for the band edges and the permittivity, and pydefect 0.10.1 for the correction", "known_error": "Hydrogen's levels were 0.07 eV from measured ones on average in eight semiconductors; formation energies were 0.5 eV off for Schottky and Frenkel pairs, nearly all in halides, and a like calculation of neutral oxygen vacancies was 0.8 eV off."}, "notes": ["Charges from +1 to −1 were calculated, in a supercell of 64 atoms whose images lie 11.2 Å apart. There, at one mean-value k-point, away from Γ, VASP relaxed ten defect structures with PBEsol, and then, with r²SCAN, the best at each charge that the defect held. A relaxation stops, often at its first step in the second functional, once it is predicted to gain under 4 meV more in the first or 8 meV in the second, and that gain is counted. One that runs out of steps may have up to 50 meV left. The size correction (after Kumagai and Oba) uses a static permittivity of 15 to 35 by axis.", "The competing phases have Nd only as trivalent, so a real phase with another valence could raise the defect's least cost.", "Only its likeliest places were calculated, so a lower one may have been missed. Only the nearest neighbours are listed, so longer bonds may be left out.", "The remaining notes are on the crystal's structure and ground state.", "Nd is calculated as trivalent, with its 4f electrons held in the core, so their moment and levels are left out. Its PAW file is pslibrary's, regenerated with an added f projector that was set by agreement with VASP.", "The gap in r²SCAN is typically 20 to 30% too narrow, by our tests.", "With spin–orbit coupling a gap in r²SCAN is usually too narrow, so it needn't be nearer the real one than the gap without.", "The ground state's values with spin–orbit coupling are our DFT code's without it, plus the changes that VASP finds in r²SCAN, since our DFT code can't add it with our PAW files that hold 4f electrons in the core."], "caution": "The crystal's structure or ground state is in some doubt; see the notes after the results.", "structure": {"cell": {"a": 3.945, "c": 9.344}, "sites": [["Nd", "1a", 0, 0, 0], ["Bi", "2h", 0.5, 0.5, 0.272], ["O", "4i", 0, 0.5, 0.1571], ["Br", "1b", 0, 0, 0.5]], "relaxed_in": "r²SCAN", "starting_structure": "a measured one from the Crystallography Open Database"}, "values": {"host_band_gap_eV": 2.14, "stable_charges": [1, 0], "transition_levels": [{"charges": "+1/0", "above_valence_band_eV": 2.13, "below_conduction_band_eV": 0.01, "kind": "shallow donor"}], "formation_energy_with_fermi_level_at_valence_band_top_eV": {"+1": -1.12, "0": 1.01, "-1": 3.8}, "formation_energy_with_fermi_level_in_mid_gap_eV": -0.05, "growth_for_these_energies": {"favours_the_defect": "most", "chemical_potentials_from_elements_at_0_K_eV": {"H": -0.71}, "in_equilibrium_with": ["H₂ gas at 1000 K and 1 bar"]}}, "ground_state": {"method": "r²SCAN", "program": "our DFT code", "energy_above_hull_meV_per_atom": 0, "magnetic_order_without_4f_moments": "none"}, "notes_on_the_results": {"notes": ["Aligned by the mean electrostatic potential, HSE06's valence-band top lies 0.41 eV below r²SCAN's, and its conduction-band bottom 0.12 eV above r²SCAN's, whose gap is 1.61 eV with the supercell's settings. These values leave out spin–orbit coupling, which narrows the ground state's gap by 0.17 eV. The 4f electrons of Nd are held in the core, so any band edge, level or trapping that they would bring is left out. Unless it is said below, a deep level stays put while those edges move, so its depth changes by that edge's shift.", "The level (+1/0) is shallow: no deeper state of its electron was found by a search that began in PBEsol, and a hydrogen-like model with a calculated band mass of 0.28 free-electron masses binds it by under 0.01 eV. No negative state was found to be stable in the gap (though the crossing (+1/−1) lies only 0.32 eV inside the conduction band).", "At a charge of +1, it has 1 O at 0.99 Å.", "At a charge of −1 it or the atoms near it can rearrange, but the best such structure that was found misses being stable by 0.65 eV where it comes nearest: it has 1 Bi at 1.97 Å and 4 Nd at 2.79 Å.", "H₂ is taken as no richer than at 1000 K and 1 bar, and all else is at 0 K. Steam and hydrogen's other gaseous compounds are counted only as solids at 0 K, so in a crystal that hydrogen reduces easily the true formation energy is higher. With the Fermi level less than 1.12 eV above the valence-band top its energy is below zero, so it would form until it had pushed the Fermi level back.", "The remaining notes are on the crystal's structure and ground state.", "The ground state's band edges weren't searched for again with spin–orbit coupling, so its gap with that may be too wide."]}, "run_times": {"this_property": ["Our DFT code, r²SCAN single point, 2 runs (8 atoms): 5 s (64 k-points) and 6 s (256 k-points) on 4 vCPUs (Intel Xeon).", "Our DFT code, HSE06 single point with band energies (8 atoms, 64 k-points, bands at 1 k-point): 20 s on 16 vCPUs (Intel Xeon).", "Our DFT code, r²SCAN single point with band energies (8 atoms, 128 k-points, bands at 4 k-points): 5 s on 4 vCPUs (AMD EPYC).", "Our DFT code, r²SCAN DFPT Γ-point phonons, permittivity and Born charges with their ground state (8 atoms, 100 k-points, 400-point k-mesh for the field's response in a reduced basis, 1,176-point k-mesh for the sum of the electric susceptibility): 61 s on 16 vCPUs (AMD EPYC).", "pydefect, finite-size charge corrections, 10 runs: 2 to 5 s each on 4 vCPUs (Intel Xeon), summing to 31 s.", "Its runs, timed or not, include those on the perfect crystal, and any on an element, but not those behind its hull of competing phases."]}}